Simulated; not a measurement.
{"reaction": "In(SiH3)Cl2 → InCl2 + SiH3", "what": "Loss of SiH3 from dichloro(silyl)indium as a radical, in the gas", "ligands": {"SiH3": "silyl"}, "about": "Each species is calculated as one uncharged molecule in vacuum, in its lowest form found, whatever its form in a real solid, liquid or vapour. Molecules are chosen to fill series, and some have never been made.", "series": ["Loss of SiH3 from M(SiH3)Cl2 as a radical, in the gas", "Loss of X from InCl2X as a radical, in the gas", "Loss of SiH3 from In(SiH3)Z2 as a radical, in the gas"], "method": {"program": "The DFT code, in Gaussian basis sets, with all electrons and scalar relativity (X2C).", "structures": "Shapes, conformers and spins were searched with the learned potential OrbMol-v2. The lowest few of each spin were then relaxed in PBE0-D3(BJ), which also gave the harmonic vibrations. That used x2c-TZVPPall on C and H, and the energies' basis on other atoms.", "energies": "Single points on those structures, each with a search for lower electronic states, in x2c-TZVPPall (quadruple zeta from K on) with added diffuse functions, and with no counterpoise correction. Open shells are unrestricted, and so is a singlet where that lowers it. Each species has the spin that is lowest in ωB97M-V, which is the main method. ωB97M(2) is a double hybrid.", "CCSD(T)": "On restricted Hartree–Fock orbitals, in x2c-TZVPPall, plus MP2's change on going to x2c-QZVPPall with added diffuse functions. Hf to Hg instead have cc-pwCVTZ-PP and cc-pwCVQZ-PP, with core potentials. The valence is correlated, with any shells just under it, and the rest is frozen. It isn't extrapolated to a complete basis.", "thermal_terms": "An ideal gas at 1 bar, of rigid rotors with PBE0-D3(BJ)'s unscaled harmonic vibrations. The entropy of modes under about 100 cm⁻¹ is damped by Grimme's formula. Only one conformer counts, so entropies and free energies of floppy molecules are rough. All the methods share these terms, and the spin–orbit shift.", "charges_and_bond_orders": "Intrinsic charges and spin populations come from the DFT code's own form of intrinsic atomic orbitals, and bond orders are Wiberg–Mayer indices in similar orbitals.", "spin_orbit_coupling": "Its shift is that of self-consistent two-component PBE0, in a triple-zeta basis with spin–orbit core potentials on heavy atoms. A light degenerate radical has its first-order lowering instead, and a free F, Cl or Br atom has its hydride's shift plus that lowering (an atom's from the DFT code's built-in PBE atom)."}, "check_against_measurements": "This reaction counts as unchecked, as the check had too few cases like it. On 36 measured main-group bond enthalpies (nearly all to H, halogens or alkyls, and none of them to Ga or In), ωB97M-V is off by a mean of 10 kJ/mol (3.1%), and passes the marks that were set beforehand.", "check_of_the_search": "Of 139 random reactions that were searched again, with 2.5 times the effort and other random starts, 0 of 263 species and 2 of 32 saddles came out over 4 kJ/mol lower. The largest fall in a barrier was 41 kJ/mol (13%). The reaction enthalpies moved by a mean of 0.1 kJ/mol (0.04%). That leaves out 1 whose repeat hadn't ended.", "products_less_reactants": {"enthalpy_at_298_K_kJ_per_mol": {"ωB97M-V": 262.4, "PBE0-D3(BJ)": 248.8, "r²SCAN-D4": 237.1, "ωB97M(2)": 261.2, "CCSD(T)": 256.7}, "agreement": "The 5 values agree on its sign. They span 25 kJ/mol, or 10% of ωB97M-V's.", "its_parts_kJ_per_mol": {"ωB97M-V electronic energy": 270.6, "spin–orbit shift": 0.2, "PBE0-D3(BJ) zero-point energy": -9.6, "heating to 298 K": 1.2}, "PBE0-D3(BJ)_entropy_at_298_K_J_per_mol_K": 150, "ωB97M-V_Gibbs_energy_at_1_bar_kJ_per_mol": {"298 K": 218, "500 K": 185, "700 K": 153}, "D3(BJ)_dispersion's_part_of_PBE0's_value_kJ_per_mol": 6.3}, "the_broken_bond_in_PBE0-D3(BJ)": {"ligand": "SiH3", "distances_Å": {"In–Si": 2.555}, "bond_order": 0.92, "relaxed_force_constant_N_per_m": 126, "ligand's_intrinsic_charge_e": -0.01, "ligand's_Bader_charge_e": 0.07, "electronic_energy_to_part_the_unrelaxed_fragments_kJ_per_mol": 258, "their_relaxation_afterwards_kJ_per_mol": {"the rest": -3, "the ligand": 0}}, "ceilings_on_the_rate": {"method": "A rough ceiling, as no path was searched: the equilibrium constant, times the rate at which the two products would rejoin if every collision of hard spheres 5 Å across did so, and at most kT/h. A barrier to rejoining, a change of spin or the need to line up makes the real rate lower, perhaps by powers of ten. It's the forward rate alone, in the high-pressure limit, so a small molecule at a reactor's pressure can be far slower, and a surface far faster. The rates aren't checked against measurements, and an error of 10 kJ/mol changes one 8-fold at 300 °C. The methods share their entropies, whose error can be tenfold too, and isn't in the spread.", "200 °C": {"log10_of_the_rate_per_s": {"ωB97M-V": -11.1, "PBE0-D3(BJ)": -9.6, "r²SCAN-D4": -8.3, "ωB97M(2)": -10.9, "CCSD(T)": -10.4}, "spread_across_methods_in_powers_of_ten": 2.8, "in_ωB97M-V": {"set_by": "the products' parting", "ΔH_kJ_per_mol": 261, "log10_of_the_prefactor_of_exp(−ΔH/RT)_per_s": 17.7}}, "300 °C": {"log10_of_the_rate_per_s": {"ωB97M-V": -6.0, "PBE0-D3(BJ)": -4.8, "r²SCAN-D4": -3.7, "ωB97M(2)": -5.9, "CCSD(T)": -5.5}, "spread_across_methods_in_powers_of_ten": 2.3, "in_ωB97M-V": {"set_by": "the products' parting", "ΔH_kJ_per_mol": 259, "log10_of_the_prefactor_of_exp(−ΔH/RT)_per_s": 17.6}}, "400 °C": {"log10_of_the_rate_per_s": {"ωB97M-V": -2.4, "PBE0-D3(BJ)": -1.4, "r²SCAN-D4": -0.5, "ωB97M(2)": -2.4, "CCSD(T)": -2.0}, "spread_across_methods_in_powers_of_ten": 2.0, "in_ωB97M-V": {"set_by": "the products' parting", "ΔH_kJ_per_mol": 258, "log10_of_the_prefactor_of_exp(−ΔH/RT)_per_s": 17.6}}}, "species": [{"species": "In(SiH3)Cl2", "name": "dichloro(silyl)indium", "formula": "H3Cl2InSi", "spin": "singlet", "starts_relaxed": {"by the learned potential": 24, "by DFT, until clearly higher": 3}, "in_PBE0-D3(BJ)": {"bonds_to_the_centre": [{"ligand": "SiH3", "count": 1, "distances_Å": {"In–Si": 2.555}, "bond_order": 0.92, "relaxed_force_constant_N_per_m": 126, "ligand's_intrinsic_charge_e": -0.01}, {"ligand": "Cl", "count": 2, "distances_Å": {"In–Cl": 2.328}, "bond_order": 0.9, "relaxed_force_constant_N_per_m": 201, "ligand's_intrinsic_charge_e": -0.38}], "angles_degrees": {"Cl–In–Cl": [110], "Cl–In–Si": [124, 125]}, "centre's_charge_e": {"intrinsic": 0.78, "Bader": 1.13}, "dipole_moment_D": 3.86, "highest_filled_level_eV": -8.31, "orbital_gap_eV": 6.12, "zero_point_energy_kJ_per_mol": 69.5, "entropy_at_298_K_J_per_mol_K": 379, "strongest_harmonic_infrared_bands_[cm⁻¹,km/mol]": [[364, 128], [830, 330], [933, 74], [2222, 44], [2246, 102]], "atoms_Å": "In 0.000 0.000 0.000; Si -1.635 0.696 1.836; H -0.842 1.029 3.044; H -2.400 1.880 1.380; H -2.544 -0.439 2.119; Cl 0.700 1.352 -1.761; Cl 1.017 -2.091 -0.129"}}, {"species": "InCl2", "name": "indium dichloride", "formula": "Cl2In", "spin": "doublet", "⟨S²⟩_in_ωB97M-V": 0.755, "starts_relaxed": {"by the learned potential": 8, "by DFT, until clearly higher": 3}, "in_PBE0-D3(BJ)": {"bonds_to_the_centre": [{"ligand": "Cl", "count": 2, "distances_Å": {"In–Cl": 2.352}, "bond_order": 0.95, "relaxed_force_constant_N_per_m": 178, "ligand's_intrinsic_charge_e": -0.36}], "angles_degrees": {"Cl–In–Cl": [119]}, "centre's_charge_e": {"intrinsic": 0.72, "Bader": 1.12}, "centre's_intrinsic_spin_population": 0.67, "dipole_moment_D": 2.57, "highest_filled_level_eV": -7.11, "orbital_gap_eV": 2.65, "zero_point_energy_kJ_per_mol": 4.5, "entropy_at_298_K_J_per_mol_K": 312, "strongest_harmonic_infrared_bands_[cm⁻¹,km/mol]": [[320, 19], [349, 82]], "atoms_Å": "In 0.000 0.000 0.000; Cl -2.211 -0.617 0.513; Cl 1.285 -1.389 -1.397"}}, {"species": "SiH3", "name": "silyl radical", "formula": "H3Si", "smiles": "[SiH3]", "spin": "doublet", "⟨S²⟩_in_ωB97M-V": 0.751}], "run_times": ["search over shapes, conformers and spins, with the learned potential OrbMol-v2, 3 runs (3 to 7 atoms): 11 to 28 s each on 4 vCPUs (AMD EPYC).", "PBE0-D3(BJ) relaxations and vibrations, in the DFT code, 3 runs (3 to 7 atoms): 9 to 271 s each on 4 vCPUs (AMD EPYC).", "single points in four functionals, with PBE0's charges and bond orders, in the DFT code, 3 runs (3 to 7 atoms): 11 to 92 s each on 4 vCPUs (AMD EPYC).", "PBE0 single points without and with spin–orbit coupling, in the DFT code, 3 runs (3 to 7 atoms): 4 to 23 s each on 4 vCPUs (AMD EPYC).", "CCSD(T) in a triple-zeta basis, and MP2 in a quadruple-zeta one, in the DFT code, 2 runs (3 to 7 atoms): 14 to 33 s each on 8 vCPUs (AMD EPYC).", "CCSD(T) in a triple-zeta basis, and MP2 in a quadruple-zeta one, in the DFT code (4 atoms): 4 s on 4 vCPUs (AMD EPYC).", "PBE0-D3(BJ) single points of the two unrelaxed fragments, in the DFT code (3 atoms): 6 s on 4 vCPUs (AMD EPYC)."]}